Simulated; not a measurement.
{"formula": "HgZnS2", "space_group": "Pmn2_1", "property": "point defect", "of": {"defect": "interstitial Hg"}, "method": {"name": "HSE06 supercell at one k-point, with the atoms held where r²SCAN left them after a search in PBEsol, and corrected for its size", "program": "VASP 6.6.1, with our DFT code for the band gap and the permittivities, and pydefect 0.10.1 for the correction"}, "notes": ["Charges from +2 to 0 were calculated, in a supercell of 48 atoms whose images lie 9.6 Å apart. There, at one mean-value k-point, away from Γ, VASP relaxed seven defect structures with PBEsol, and then, with r²SCAN, the best at each charge that the defect held. A relaxation stops, often at its first step in the second functional, once it is predicted to gain under 4 meV more in the first or 8 meV in the second, and that gain is counted. One that runs out of steps may have up to 50 meV left. The size correction (after Kumagai and Oba) uses a static permittivity of 12.1 to 14.9 by axis.", "VASP then ran HSE06 on four of the defect's structures and on the perfect cell, with the atoms held. Those are the states that were stable in r²SCAN or might become so, and the hybrid hasn't tested any other charge. The valence-band top is the perfect cell's highest level, moved by r²SCAN's step from its k-point to the true top, and the gap of 1.5 eV is HSE06's by our DFT code. These values leave out spin–orbit coupling, which hardly changes the ground state's gap.", "Only its likeliest places were calculated, so a lower one may have been missed. Only the nearest neighbours are listed, so longer bonds may be left out."], "caution": "Some of these results are doubtful; see the notes after them.", "values": {"host_band_gap_eV": 1.49, "stable_charges": [2, 0], "further_charges_may_be_stable": true, "transition_levels": [{"charges": "+2/0", "above_valence_band_eV": 1.42, "below_conduction_band_eV": 0.07}]}, "structure": {"cell": {"a": 3.957, "b": 7.012, "c": 6.495}, "sites": [["Hg", "2a", 0, 0.1002, 0], ["Zn", "2a", 0, 0.4212, 0.4962], ["S", "2a", 0, 0.1066, 0.6062], ["S", "2a", 0, 0.4409, 0.1331]], "relaxed_in": "r²SCAN", "starting_structure": "a calculated one from the Alexandria database"}, "ground_state": {"method": "r²SCAN", "program": "our DFT code", "energy_above_hull_meV_per_atom": 39, "magnetic_order": "none"}, "notes_on_the_results": {"notes": ["As the Fermi level rises through the gap, the defect's charge goes from +2 to 0. (+2/0) lies 1.42 eV above the valence-band top and 0.07 eV below the conduction-band bottom. It takes more than one electron at once, but there the charge +1 lies 0.03 eV higher by a hydrogen-like estimate, so near that a negative U isn't shown. No negative state was found to be stable in the gap.", "Counting from the valence-band top, the study from r²SCAN's energies, in the same gap, has (+2/0) at 1.32 eV.", "At a charge of +2, it has 2 S at 2.32 Å, and one Hg atom has moved 1.2 Å away from it. At a charge of 0, it has 3 Zn at 2.80 to 3.01 Å, 6 S at 2.89 to 3.19 Å and 3 Hg at 2.91 to 2.95 Å.", "No run was made at a negative charge, since the search stops where PBEsol shows no level of the defect's own for more electrons, so such a state isn't ruled out.", "The remaining notes are on the crystal's structure and ground state.", "Another structure of this formula, one built by analogy in space group P-4m2, lies 5 meV per atom below the crystal.", "Without spin–orbit coupling, a narrow gap in r²SCAN of a compound of Sb, Te, Hg or Tl can be too wide as well as too narrow."], "on_the_method": {"known_error": "This sort of defect wasn't checked systematically, but donors' levels deeper than 0.1 eV were 0.3 eV from measured ones on average, and anion vacancies' 0.5 eV."}}, "run_times": {"this_property": ["Our DFT code, r²SCAN single point (8 atoms, 54 k-points): 9 s on 4 vCPUs (Intel Xeon).", "Our DFT code, HSE06 single point (8 atoms, 108 k-points): 96 s on 16 vCPUs (Intel Xeon).", "Our DFT code, r²SCAN single point with band energies (8 atoms, 108 k-points, bands at 4 k-points): 12 s on 4 vCPUs (Intel Xeon).", "Our DFT code, r²SCAN DFPT Γ-point phonons, permittivity and Born charges with their ground state (8 atoms, 128 k-points, further k-points of its own for the field's response): 47 s on 16 vCPUs (Intel Xeon).", "pydefect, finite-size charge corrections, 14 runs: 2 to 3 s each on 4 vCPUs, summing to 29 s.", "Its runs, timed or not, include those on the perfect crystal, and the semilocal search for the defect's structures."]}}